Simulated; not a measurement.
{"title": "B(C₂H₅)₃(g) + H* → B(C₂H₅)₂* + C₂H₆(g), at a surface N adatom on H-covered InN(0001)-2×2 with N adatoms", "sort": "exchange with a surface group", "process": "epitaxy on InN from the vapour, or its doping, pretreatment or contamination", "equation": "B(C₂H₅)₃(g) + H* → B(C₂H₅)₂* + C₂H₆(g)", "surface": "H-covered InN(0001)-2×2 with N adatoms: the face that ends in In, with one adatom over a hollow and one rest atom in each 2×2 unit. Each dangling bond bears H. The site is a surface N atom. In the equation, * marks a group on the surface.", "molecules": ["triethylborane"], "series": [{"series": "exchange with a surface group, as the reaction changes (crystal: InN; face: (0001)-2×2 with N adatoms; cover of the other sites: H; at a surface N adatom)", "what_changes": "the reaction", "here": "B(C₂H₅)₃(g) + H* → B(C₂H₅)₂* + C₂H₆(g)"}, {"series": "exchange with a surface group, as the crystal changes (reaction: B(C₂H₅)₃(g) + H* → B(C₂H₅)₂* + C₂H₆(g); face: (0001)-2×2 with N adatoms; cover of the other sites: H; at a surface N adatom)", "what_changes": "the crystal", "here": "InN"}, {"series": "exchange with a surface group, as the face changes (reaction: B(C₂H₅)₃(g) + H* → B(C₂H₅)₂* + C₂H₆(g); crystal: InN; cover of the other sites: H)", "what_changes": "the face", "here": "(0001)-2×2 with N adatoms, at a surface N adatom"}], "method": {"slab": "The slab has 8 atomic layers, and was built at the bulk's r²SCAN+rVV10 lattice constants. Its lowest two layers are held, as is the underside's ending of H on three dangling bonds in four and BF₃ on the fourth. The top's reconstruction and cover were chosen, and weren't tested against others. For this record DFT relaxed all but the 45 held atoms of the slab's 126 (In₄₈B₃N₅₁H₁₅F₉), in a periodic cell of 12.25 by 12.25 Å at 120° (1.30 nm²) that is 30 Å high.", "dft": "Plane-wave PAW DFT in our DFT code, with a cutoff of 570 eV (around which the plane waves fade out), a 2×2 mesh of k-points shifted from Γ by 0.5 and 0.5 of a step, Gaussian smearing of 0.02 eV and a dipole correction. Each gas is one molecule in a box, at the same cutoff. Structures were converged on r²SCAN+rVV10's own forces, to 0.03 eV/Å unless a doubt says otherwise, by our optimiser, in which a learned potential only chooses the next point. Each energy is then a single point with a search for lower electronic states, magnetic ones included. The values in HSE06-D3(BJ), rev-vdW-DF2 and RPBE are such single points on r²SCAN+rVV10's structures, and not those methods' own minima or saddles. RPBE has no dispersion term, so can put a state that dispersion binds, as it does a large adsorbed molecule, far too high.", "search": "Paths were searched with the potential PET-MAD (PET-MAD-S 1.6, learned from r²SCAN without spin), with D3(BJ) added. From 1 choice of reacting atoms it relaxed 144 poses with the bonds half made, tried to climb from 17 of them to saddles, and drove the bonds from 10 other starts, and found 12 paths, repeats included. 4 of the lowest paths were then tried in DFT. The record gives one that runs downhill from the gas if there is one, and otherwise the lowest, preferring those without side reactions. Each saddle has a negative curvature in DFT, and was followed down on both sides. A lower path, or another reaction altogether, may exist. Any barrier between the gas and the path's start wasn't searched for in DFT.", "zero_point_terms": "They are harmonic, from the vibrations of 19 atoms at and around the reacting bonds, with all the others held. Each is for r²SCAN+rVV10's own states, and needn't suit a method whose value is between others. None is given for a value whose free molecule isn't wholly among those atoms.", "warnings": "The optimiser's points go through the program's interface for dynamics, which can warn of a trajectory's energy whenever the search jumps to an unrelated structure. A real change of electronic state at a given structure shows against its single point, and is then listed as a doubt."}, "known_errors": ["This sort of step hasn't been checked against measurements. Where 17 of our saddles' energies from the gas were set against experiments, mostly for small molecules on silicon and metals, r²SCAN+rVV10 was off by 0.38 eV on average (70% of their mean size), and too low in 16. On the same structures the error was 0.30 eV (55%) in rev-vdW-DF2, 0.28 eV (51%) in RPBE.", "In 94 random steps of this kind, a second search with two to four times the tries found a path more than 0.1 eV lower, or one with no barrier, in 6, where barriers averaged 1.0 eV. Six slower ones hadn't ended, and neither search can find a mechanism that wasn't among its routes.", "On our structures, mostly of non-metals, VASP's single points repeated 133 of r²SCAN+rVV10's barriers to 0.008 eV on average (1% of their mean size), and 159 reaction energies to 0.012 eV (1%). A finer k-mesh moved such values by under 0.01 eV on average (under 1%), and by 0.17 eV at most.", "Energies are electronic ones, extrapolated to no smearing, with no zero-point, thermal or entropy terms and no spin–orbit coupling. They hold for this slab and coverage, and the slab's size wasn't varied for this case."], "doubts": ["Some of these results are doubtful; see the notes after them."], "reacting_bonds": {"site_and_mechanism": "the molecule's C atom bonds to the surface group's H atom, and the rest of the molecule stays on the surface", "bonds_to_form": ["C128–H125"], "bonds_to_break": ["B127–C128", "N119–H125"], "pairs_that_the_search_drew_together": ["B127–N119"]}, "outcome": "Two saddles were found on the path.", "values": [{"quantity": "barrier", "definition": "The energy of saddle 2 less that of intermediate 1. It's the path's largest rise from a minimum to a later saddle.", "eV": {"r²SCAN+rVV10": 1.65, "HSE06-D3(BJ)": 1.79, "rev-vdW-DF2": 1.54, "RPBE": 1.65}, "agreement": "The slab's 3 methods with dispersion span 0.25 eV, or 15% of r²SCAN+rVV10's value.", "zero_point_term_to_add_eV": {"r²SCAN+rVV10": -0.14}}, {"quantity": "saddle's energy from the gas", "definition": "The energy of saddle 1 less that of the reactants apart. It's negative where the saddle lies below the gas's level.", "eV": {"r²SCAN+rVV10": -0.42, "HSE06-D3(BJ)": -0.58, "rev-vdW-DF2": -0.13, "RPBE": 1.23}, "agreement": "The slab's 3 methods with dispersion agree on the sign, and span 0.45 eV, or 107% of r²SCAN+rVV10's value. RPBE, without dispersion, has the opposite sign to r²SCAN+rVV10."}, {"quantity": "reverse barrier, out of an earlier well", "definition": "The energy of saddle 1 less that of intermediate 1. It's the largest such rise on the way back from the path's end. Intermediate 1 comes before the step's own change is complete, and from the path's end back to it the largest rise is only 1.01 eV in r²SCAN+rVV10.", "eV": {"r²SCAN+rVV10": 1.95, "HSE06-D3(BJ)": 2.1, "rev-vdW-DF2": 1.94, "RPBE": 2.22}, "agreement": "The slab's 3 methods with dispersion span 0.16 eV, or 8% of r²SCAN+rVV10's value.", "zero_point_term_to_add_eV": {"r²SCAN+rVV10": -0.06}}, {"quantity": "adsorption energy", "definition": "The energy of the path's start less that of the reactants apart. It's negative where the gas binds. The value includes a change of the surface's own, in which In7–N119 parted. Only places near the reacting sites were searched.", "eV": {"r²SCAN+rVV10": -1.48, "HSE06-D3(BJ)": -1.71, "rev-vdW-DF2": -1.29, "RPBE": -0.02}, "agreement": "The slab's 3 methods with dispersion agree on the sign, and span 0.42 eV, or 28% of r²SCAN+rVV10's value."}, {"quantity": "reaction energy", "definition": "The energy of the products apart less that of the reactants apart. It's negative where the step releases energy. The surface after was relaxed from this path's end, and may not be in its lowest form.", "eV": {"r²SCAN+rVV10": -1.35, "HSE06-D3(BJ)": -1.46, "rev-vdW-DF2": -1.28, "RPBE": -0.85}, "agreement": "The slab's 3 methods with dispersion agree on the sign, and span 0.18 eV, or 13% of r²SCAN+rVV10's value. RPBE, without dispersion, has the same sign as r²SCAN+rVV10."}, {"quantity": "reaction energy to the lowest product found", "definition": "The same equation's energy, to the lowest product found, which DFT relaxed from a like state that this or another case had reached on the same face. This case's series take this value. In it N119 is bonded to B127, In10, In6 and In7; B127 is bonded to N119, C135 and C142. It's the lower of the two in r²SCAN+rVV10, but in RPBE the product of the plain reaction energy lies lower.", "eV": {"r²SCAN+rVV10": -1.49, "HSE06-D3(BJ)": -1.59, "rev-vdW-DF2": -1.36, "RPBE": -0.78}, "agreement": "The slab's 3 methods with dispersion agree on the sign, and span 0.23 eV, or 15% of r²SCAN+rVV10's value. RPBE, without dispersion, has the same sign as r²SCAN+rVV10."}, {"quantity": "reaction energy before anything leaves", "definition": "The energy of the path's end less that of the reactants apart.", "eV": {"r²SCAN+rVV10": -1.73, "HSE06-D3(BJ)": -1.87, "rev-vdW-DF2": -1.57, "RPBE": -0.63}, "agreement": "The slab's 3 methods with dispersion agree on the sign, and span 0.30 eV, or 17% of r²SCAN+rVV10's value. RPBE, without dispersion, has the same sign as r²SCAN+rVV10."}, {"quantity": "desorption energy of what leaves", "definition": "The energy of the products apart less that of the path's end. It includes the surface's relaxation afterwards, and no barrier to it was searched for.", "eV": {"r²SCAN+rVV10": 0.38, "HSE06-D3(BJ)": 0.41, "rev-vdW-DF2": 0.3, "RPBE": -0.22}, "agreement": "The slab's 3 methods with dispersion agree on the sign, and span 0.11 eV, or 29% of r²SCAN+rVV10's value. RPBE, without dispersion, has the opposite sign to r²SCAN+rVV10.", "zero_point_term_to_add_eV": {"r²SCAN+rVV10": -0.03}}], "rate_constants": {"about": "log₁₀ of rates in s⁻¹ over one saddle at one site, by harmonic transition-state theory. Each takes its method's energies, and r²SCAN+rVV10's quantum vibrations of the atoms that the zero-point terms cover, with those under 50 cm⁻¹ raised to that. The spread is that of the methods with dispersion. It isn't the whole error, since tunnelling, other paths, anharmonic motion and the other atoms' entropy are left out. None is given where a barrier is too low for the theory, or from a molecule that the method binds by under 3kT. They haven't been checked against measurements, and aren't rates of growth or etching.", "tables": [{"of": "From intermediate 1 over saddle 2.", "rates": [{"celsius": 400, "log10_per_second": {"r²SCAN+rVV10": 1.5, "HSE06-D3(BJ)": 0.4, "rev-vdW-DF2": 2.3, "RPBE": 1.5}, "spread_in_decades": 1.9}, {"celsius": 550, "log10_per_second": {"r²SCAN+rVV10": 3.6, "HSE06-D3(BJ)": 2.7, "rev-vdW-DF2": 4.3, "RPBE": 3.6}, "spread_in_decades": 1.6}, {"celsius": 700, "log10_per_second": {"r²SCAN+rVV10": 5.1, "HSE06-D3(BJ)": 4.3, "rev-vdW-DF2": 5.6, "RPBE": 5.0}, "spread_in_decades": 1.3}]}, {"of": "Backwards from intermediate 1 over saddle 1.", "rates": [{"celsius": 400, "log10_per_second": {"r²SCAN+rVV10": -1.6, "HSE06-D3(BJ)": -2.7, "rev-vdW-DF2": -1.5, "RPBE": null}, "spread_in_decades": 1.2}, {"celsius": 550, "log10_per_second": {"r²SCAN+rVV10": 1.0, "HSE06-D3(BJ)": 0.1, "rev-vdW-DF2": 1.1, "RPBE": null}, "spread_in_decades": 1.0}, {"celsius": 700, "log10_per_second": {"r²SCAN+rVV10": 2.8, "HSE06-D3(BJ)": 2.0, "rev-vdW-DF2": 2.9, "RPBE": null}, "spread_in_decades": 0.9}]}]}, "notes": ["Where two minima follow each other on the path, the saddle between them wasn't located. They can differ in conformation or in bonding.", "The first path began above the adsorbed complex, and had its top at +0.39 eV from the reactants apart in r²SCAN+rVV10. So the potential also drove the step's bonds from that complex, and DFT tried the lowest of those paths. This record gives the second path. The first's last energy is -1.49 eV."], "states": {"about": "All of these are r²SCAN+rVV10's, unless a key names another method. An atom's number is its place in the cell, and a bonded neighbour is any atom within about 1.3 times the sum of the covalent radii, which at a saddle can be a mere contact. Energies count from the surface before the step, with any arriving gas far away. An imaginary wavenumber is from DFT's curvature along a direction that the optimiser's model gave, so its size is a lower limit. Stiff vibrations are the harmonic ones above 1300 cm⁻¹, of the atoms around the reacting bonds alone. A slab's gap and edges are those of the whole thin slab at its k-points, surface states and underside included, so they aren't the material's own. Those points omit Γ, so they can overstate even the slab's gap, and serve only to compare states. Where a molecule has no bound empty level, its LUMO is a state of its box. The dipole is the whole cell's, and is positive where its positive end is on top.", "in_order": [{"state": "the surface before the step", "is": "a minimum", "lengths_Å": {"N119–H125": 1.02}, "stiff_vibrations_per_cm": [3474], "bonded_neighbours_Å": {"N119": "H125 1.02, In10 2.25, In7 2.26, In6 2.26", "H125": "N119 1.02"}, "bader_charges_e": {"N119": -1.35, "H125": 0.35}, "gap_eV": {"r²SCAN+rVV10": 1.17, "HSE06-D3(BJ)": 1.77}, "band_edges_from_the_vacuum_eV": {"r²SCAN+rVV10": {"highest_filled": -5.23, "lowest_empty": -4.07}, "HSE06-D3(BJ)": {"highest_filled": -5.61, "lowest_empty": -3.83}}, "dipole_e_Å": 1.78}, {"state": "the arriving gas", "is": "a molecule of BC₆H₁₅", "lengths_Å": {"B127–C128": 1.57}, "bonded_neighbours_Å": {"B127": "C142 1.57, C135 1.57, C128 1.57", "C128": "H133 1.09, H134 1.10, C129 1.54, B127 1.57"}, "bader_charges_e": {"B127": 2.05, "C128": -0.62}, "homo_lumo_gap_eV": {"r²SCAN+rVV10": 5.88, "HSE06-D3(BJ)": 6.75}}, {"state": "the path's start", "is": "a minimum", "energy_eV": -1.48, "lengths_Å": {"C128–H125": 2.79, "B127–C128": 1.64, "N119–H125": 1.02, "B127–N119": 1.58}, "bonded_neighbours_Å": {"N119": "H125 1.02, B127 1.58, In10 2.23, In6 2.24", "H125": "N119 1.02", "B127": "N119 1.58, C135 1.64, C128 1.64, C142 1.66", "C128": "H133 1.10, H134 1.11, C129 1.53, B127 1.64"}, "bader_charges_e": {"N119": -1.47, "H125": 0.34, "B127": 2.04, "C128": -0.48, "sum over the atoms from the gas": 0.02}, "gap_eV": {"r²SCAN+rVV10": 1.03, "HSE06-D3(BJ)": 1.68}, "dipole_e_Å": 1.34, "other_bonds_since_the_reactants": "In7–C142 and In7–H148 formed, and In7–N119 parted"}, {"state": "saddle 1", "is": "a saddle", "energy_eV": -0.42, "lengths_Å": {"C128–H125": 3.13, "B127–C128": 2.13, "N119–H125": 1.02, "B127–N119": 1.51}, "angles_deg": {"B127–C128–H125": 41, "N119–H125–C128": 69}, "imaginary_wavenumber_per_cm": 452, "bonded_neighbours_Å": {"N119": "H125 1.02, B127 1.51, In6 2.16, In10 2.35", "H125": "N119 1.02", "B127": "N119 1.51, C135 1.60, C142 1.63", "C128": "H133 1.09, H134 1.11, C129 1.54, In10 2.45"}, "bader_charges_e": {"N119": -1.64, "H125": 0.34, "B127": 2.02, "C128": -0.42}, "gap_eV": {"r²SCAN+rVV10": 0.6, "HSE06-D3(BJ)": 1.2}, "dipole_e_Å": 1.54, "other_bonds_since_the_reactants": "In10–C128 formed, and In7–N119 parted"}, {"state": "intermediate 1", "is": "a minimum", "energy_eV": -2.37, "lengths_Å": {"C128–H125": 4.43, "B127–C128": 3.72, "N119–H125": 1.01, "B127–N119": 1.4}, "bonded_neighbours_Å": {"N119": "H125 1.01, B127 1.40, In6 2.11", "H125": "N119 1.01", "B127": "N119 1.40, C135 1.59, C142 1.62", "C128": "H133 1.09, H134 1.09, C129 1.52, In10 2.20"}, "bader_charges_e": {"N119": -1.68, "H125": 0.34, "B127": 2.11, "C128": -0.32}, "gap_eV": {"r²SCAN+rVV10": 1.25, "HSE06-D3(BJ)": 1.87}, "dipole_e_Å": 1.63, "other_bonds_since_the_reactants": "In10–C128 formed, and In7–N119 and In10–N119 parted"}, {"state": "intermediate 2", "is": "a minimum", "energy_eV": -2.18, "lengths_Å": {"C128–H125": 2.98, "B127–C128": 4.74, "N119–H125": 1.01, "B127–N119": 1.4}, "other_bonds_since_the_reactants": "In10–C128 formed, and In6–N119 and In10–N119 parted"}, {"state": "saddle 2", "is": "a saddle", "energy_eV": -0.72, "lengths_Å": {"C128–H125": 1.38, "B127–C128": 3.37, "N119–H125": 1.4, "B127–N119": 1.42}, "angles_deg": {"B127–C128–H125": 32, "N119–H125–C128": 164}, "imaginary_wavenumber_per_cm": 1359, "bonded_neighbours_Å": {"N119": "B127 1.42, In7 2.22, In6 2.25", "H125": "C128 1.38", "B127": "N119 1.42, C135 1.60, C142 1.60", "C128": "H134 1.09, H133 1.10, H125 1.38, C129 1.53, In10 2.44"}, "bader_charges_e": {"N119": -1.74, "H125": 0.34, "B127": 2.1, "C128": -0.36}, "gap_eV": {"r²SCAN+rVV10": 1.14, "HSE06-D3(BJ)": 1.78}, "dipole_e_Å": 1.72, "other_bonds_since_the_reactants": "In10–C128 formed, and In10–N119 parted"}, {"state": "the path's end", "is": "a minimum", "energy_eV": -1.73, "lengths_Å": {"C128–H125": 1.1, "B127–C128": 4.4, "N119–H125": 4.17, "B127–N119": 1.42}, "bonded_neighbours_Å": {"N119": "B127 1.42, In7 2.24, In6 2.28, In10 2.33", "H125": "C128 1.10", "B127": "N119 1.42, C135 1.59, C142 1.60", "C128": "H134 1.09, H133 1.10, H125 1.10, C129 1.52"}, "bader_charges_e": {"N119": -1.77, "H125": -0.03, "B127": 2.11, "C128": 0.04}, "gap_eV": {"r²SCAN+rVV10": 1.16, "HSE06-D3(BJ)": 1.79}, "dipole_e_Å": 1.77}, {"state": "the surface after the step", "is": "a minimum", "lengths_Å": {"B127–N119": 1.42}, "stiff_vibrations_per_cm": [1303, 1422, 1465, 2942, 2971, 3006, 3047], "bonded_neighbours_Å": {"N119": "B127 1.42, In7 2.23, In10 2.28, In6 2.34", "B127": "N119 1.42, C135 1.59, C142 1.60"}, "bader_charges_e": {"N119": -1.77, "B127": 2.11}, "gap_eV": {"r²SCAN+rVV10": 1.14, "HSE06-D3(BJ)": 1.77}, "band_edges_from_the_vacuum_eV": {"r²SCAN+rVV10": {"highest_filled": -5.34, "lowest_empty": -4.2}, "HSE06-D3(BJ)": {"highest_filled": -5.78, "lowest_empty": -4.01}}, "dipole_e_Å": 1.68}, {"state": "the leaving gas", "is": "a molecule of C₂H₆", "lengths_Å": {"C128–H125": 1.09}, "bonded_neighbours_Å": {"H125": "C128 1.09", "C128": "H133 1.09, H134 1.09, H125 1.09, C129 1.52"}, "bader_charges_e": {"H125": -0.02, "C128": 0.06}, "homo_lumo_gap_eV": {"r²SCAN+rVV10": 8.37, "HSE06-D3(BJ)": 8.78}}]}, "structures": {"about": "Positions in Å of the reacting groups and the atoms that hold them, with the vacuum along +z. The slab is periodic in its plane, so two bonded atoms may be printed a cell apart. The minima and saddles are r²SCAN+rVV10's.", "the path's start": "In6 4.10 3.71 17.36; In7 0.98 5.31 17.13; In10 4.10 6.92 17.36; N119 3.96 5.32 18.90; H125 4.93 5.32 19.24; B127 3.08 5.48 20.20; C128 3.28 7.01 20.74; C129 4.72 7.42 21.07; H130 5.38 7.32 20.20; H131 5.14 6.80 21.86; H132 4.79 8.46 21.40; H133 2.66 7.19 21.62; H134 2.89 7.70 19.97; C135 3.53 4.35 21.30; C136 3.47 2.90 20.84; H137 2.46 2.61 20.52; H138 3.78 2.19 21.61; H139 4.14 2.72 19.98; H140 2.92 4.46 22.21; H141 4.56 4.57 21.63; C142 1.49 5.27 19.76; C143 0.42 5.19 20.84; H144 0.59 4.32 21.47; H145 -0.60 5.12 20.44; H146 0.46 6.08 21.47; H147 1.45 4.32 19.17; H148 1.28 6.17 19.13", "saddle 1": "In6 4.09 3.67 17.32; In7 0.97 5.31 17.05; In10 4.07 6.94 17.51; N119 4.05 5.08 18.96; H125 5.01 5.05 19.28; B127 3.24 5.81 20.00; C128 3.73 7.87 19.76; C129 5.15 8.20 20.24; H130 5.92 7.52 19.83; H131 5.24 8.12 21.32; H132 5.46 9.22 19.98; H133 3.02 7.92 20.58; H134 3.34 8.69 19.12; C135 3.74 5.60 21.50; C136 3.54 4.14 21.92; H137 2.49 3.84 21.87; H138 3.88 3.95 22.95; H139 4.10 3.47 21.27; H140 3.23 6.26 22.22; H141 4.81 5.84 21.59; C142 1.63 5.74 19.78; C143 0.72 6.13 20.94; H144 0.89 5.49 21.81; H145 -0.34 6.06 20.69; H146 0.91 7.16 21.25; H147 1.41 4.69 19.49; H148 1.37 6.43 18.96", "saddle 2": "In6 3.95 3.63 17.33; In7 1.16 5.23 17.35; In10 4.09 7.09 17.23; N119 2.74 4.78 18.84; H125 3.52 5.92 19.07; B127 2.37 4.17 20.07; C128 4.25 6.93 19.65; C129 3.31 7.19 20.84; H130 2.45 7.78 20.54; H131 3.83 7.71 21.65; H132 2.94 6.24 21.25; H133 4.66 7.92 19.36; H134 5.13 6.35 19.94; C135 3.48 3.45 20.97; C136 3.67 1.97 20.59; H137 2.75 1.40 20.72; H138 4.45 1.50 21.19; H139 3.97 1.86 19.54; H140 3.24 3.51 22.03; H141 4.44 3.97 20.84; C142 0.85 4.25 20.55; C143 0.42 3.46 21.78; H144 0.59 2.39 21.63; H145 -0.64 3.59 22.01; H146 0.98 3.76 22.66; H147 0.21 3.96 19.69; H148 0.62 5.32 20.70", "the path's end": "In6 4.00 3.68 17.29; In7 1.17 5.31 17.31; In10 4.00 6.93 17.26; N119 3.01 5.28 18.58; H125 6.10 7.80 19.80; B127 3.00 5.26 20.00; C128 5.77 8.65 20.40; C129 4.26 8.67 20.57; H130 3.74 8.73 19.61; H131 3.93 9.53 21.16; H132 3.90 7.77 21.07; H133 6.14 9.57 19.94; H134 6.27 8.56 21.37; C135 4.33 4.87 20.80; C136 4.48 3.34 20.85; H137 3.61 2.86 21.30; H138 5.36 3.03 21.41; H139 4.59 2.92 19.84; H140 4.31 5.25 21.83; H141 5.22 5.29 20.32; C142 1.62 5.49 20.75; C143 1.61 5.55 22.28; H144 2.00 4.63 22.71; H145 0.61 5.70 22.68; H146 2.24 6.37 22.65; H147 0.95 4.68 20.42; H148 1.17 6.41 20.34"}, "notes_on_the_results": {"doubts": ["The barrier counts from a well 0.89 eV below the whole adsorbed gas, in which a ligand has passed to the surface (In10–C128 formed). It isn't that of a direct exchange."]}, "run_times": ["relaxations with the learned potential PET-MAD and D3(BJ) (126 atoms): 28 s on 8 vCPUs (Intel Xeon).", "search for the step's paths with the learned potential PET-MAD and D3(BJ) (148 atoms): 5,624 s on 16 vCPUs (AMD EPYC).", "r²SCAN+rVV10 relaxation in our DFT code, with the learned potential PET-MAD choosing the steps, 7 runs (126 to 148 atoms): 95 to 453 s each on 16 vCPUs (AMD EPYC, AMD EPYC 9755, Intel Xeon).", "r²SCAN+rVV10 single point in our DFT code, with a search for lower electronic states, 16 runs (126 to 148 atoms): 188 to 817 s each on 16 vCPUs (AMD EPYC, AMD EPYC 9755, Intel Xeon).", "r²SCAN+rVV10 relaxation of a molecule in our DFT code, with the learned potential PET-MAD choosing the steps, 3 runs (8 to 22 atoms): 30 to 59 s each on 8 vCPUs (AMD EPYC, AMD EPYC 9755, Intel Xeon).", "r²SCAN+rVV10 single point of a molecule in our DFT code, with a search for lower electronic states, 3 runs (8 to 22 atoms): 31 to 47 s each on 8 vCPUs (AMD EPYC, AMD EPYC 9755, Intel Xeon).", "r²SCAN+rVV10 search for saddles and their ends in our DFT code, with the learned potential PET-MAD choosing the steps, 2 runs (148 atoms): 1,944 to 5,263 s each on 16 vCPUs (AMD EPYC, AMD EPYC 9755).", "rev-vdW-DF2 single point of a molecule in our DFT code, with a search for lower electronic states, 3 runs (8 to 22 atoms): 24 to 31 s each on 8 vCPUs (AMD EPYC, AMD EPYC 9755, Intel Xeon).", "RPBE single point of a molecule in our DFT code, with a search for lower electronic states, 3 runs (8 to 22 atoms): 14 to 18 s each on 8 vCPUs (AMD EPYC, AMD EPYC 9755, Intel Xeon).", "HSE06-D3(BJ) single point of a molecule in our DFT code, with a search for lower electronic states, 3 runs (8 to 22 atoms): 15 to 42 s each on 8 vCPUs (AMD EPYC, AMD EPYC 9755).", "rev-vdW-DF2 single point in our DFT code, with a search for lower electronic states, 2 runs (126 to 140 atoms): 379 to 472 s each on 16 vCPUs (AMD EPYC 9755, Intel Xeon).", "RPBE single point in our DFT code, with a search for lower electronic states, 2 runs (126 to 140 atoms): 162 to 530 s each on 16 vCPUs (AMD EPYC, AMD EPYC 9755).", "HSE06-D3(BJ) single point in our DFT code, with a search for lower electronic states (126 atoms): 1,490 s on 16 vCPUs (AMD EPYC).", "rev-vdW-DF2 single points on 4 structures in our DFT code, with a search for lower electronic states (148 atoms): 1,493 s on 16 vCPUs (Intel Xeon 6975P-C).", "RPBE single points on 4 structures in our DFT code, with a search for lower electronic states (148 atoms): 1,556 s on 16 vCPUs (Intel Xeon Platinum 8488C).", "HSE06-D3(BJ) single points on 4 structures in our DFT code, with a search for lower electronic states (148 atoms): 137 s on one H100.", "r²SCAN+rVV10 force constants by finite differences in our DFT code, 11 runs (126 to 148 atoms): 1,414 to 7,118 s each on 16 vCPUs (AMD EPYC 9755, Intel Xeon).", "r²SCAN+rVV10 force constants by finite differences in our DFT code, 3 runs (8 to 22 atoms): 249 to 631 s each on 8 vCPUs (AMD EPYC, AMD EPYC 9755, Intel Xeon).", "search for paths from the adsorbed complex with the learned potential PET-MAD and D3(BJ) (148 atoms): 3,505 s on 8 vCPUs (AMD EPYC 9755).", "r²SCAN+rVV10 search for a saddle in our DFT code, with the learned potential PET-MAD choosing the steps (148 atoms): 613 s on 16 vCPUs (AMD EPYC 9755).", "HSE06-D3(BJ) single point in our DFT code, with a search for lower electronic states (140 atoms): 37 s on one H100.", "rev-vdW-DF2 single points on 6 structures in our DFT code, with a search for lower electronic states (148 atoms): 2,815 s on 16 vCPUs (AMD EPYC 9755).", "RPBE single points on 6 structures in our DFT code, with a search for lower electronic states (148 atoms): 2,673 s on 16 vCPUs (AMD EPYC 9755).", "HSE06-D3(BJ) single points on 6 structures in our DFT code, with a search for lower electronic states (148 atoms): 198 s on one H100."]}